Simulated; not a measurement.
{"formula": "Zr2Ir", "space_group": "I4/mcm", "property": "phonon-limited electrical resistivity", "method": {"name": "Harmonic phonons and their coupling to the electrons by linear response in PBEsol, with spin–orbit coupling, and then the Boltzmann equation, whose result our own script scales to the converged plasma energy", "program": "dft", "known_error": "In our tests on 16 heavy metals it gave 0.6 to 1.3 times the measured resistivities, and typically 0.85 times."}, "notes": ["The mesh of phonons stands for a supercell 11 Å wide. The electrons' smearing of 0.4 eV, with which the phonons were calculated, can hide a weak charge-density wave. For the sums over the Fermi surface, the phonons and their coupling were interpolated onto a much denser mesh.", "The resistivity that is given without an axis is the inverse of the conductivity's mean over directions, the mean free path is a mean too, and the plasma energy a root mean square.", "In our tests on 19 superconductors, which were without spin–orbit coupling, λ in PBEsol missed the value inferred from experiment by a factor of 1.4 on average.", "It's in PBEsol since we don't run r²SCAN's linear response with spin–orbit coupling.", "The remaining notes are on the crystal's structure and ground state.", "A real form can lie above another if it is made at high pressure or temperature. DFT can also misrank two forms, as r²SCAN puts rutile above anatase, and hcp Co above bcc."], "caution": "Some of these results are doubtful; see the notes after them.", "structure": {"cell": {"a": 6.502, "c": 5.779}, "sites": [["Zr", "8h", 0.1735, 0.6735, 0], ["Ir", "4a", 0, 0, 0.25]], "relaxed_in": "r²SCAN", "starting_structure": "a calculated one from the Materials Project"}, "values": {"resistivity_300K_microohm_cm": 180, "resistivity_by_axis_300K_microohm_cm": {"a": 190, "c": 160}, "resistivity_rise_300K_percent_per_K": 0.35, "resistivity_77K_microohm_cm": 36, "resistivity_of_8nm_wire_along_best_of_three_axes_300K_microohm_cm": 170, "current_weighted_mean_free_path_300K_nm": 0.92, "drude_lifetime_300K_fs": 2.9, "electronic_thermal_conductivity_by_wiedemann_franz_300K_W_per_m_K": 4.1, "plasma_energy_eV": 3.1, "plasma_energy_by_axis_eV": {"a": 3.0, "c": 3.3}, "root_mean_square_fermi_speed_1e6_m_per_s": 0.23, "states_of_both_spins_at_fermi_level_per_eV_per_atom": 1.34, "electron_phonon_coupling_lambda": 1.64, "transport_electron_phonon_coupling": 1.64, "phonon_energy_below_which_half_of_the_transport_coupling_lies_meV": 9.9, "phonon_energy_below_which_half_of_the_resistivity_at_77K_lies_meV": 9.1}, "measured": ["Measured: electron–phonon coupling constant 0.83 (tetragonal CuAl2 type, by McMillan's formula, specific heat and Tc)."], "ground_state": {"method": "r²SCAN", "program": "dft", "energy_above_hull_meV_per_atom": 33, "magnetic_order": "none"}, "notes_on_the_results": {"notes": ["A separate calculation in r²SCAN, without spin–orbit coupling, found an imaginary harmonic phonon, of 2.5i meV. So the crystal may distort, or its softest phonons may depend much on the method or the meshes, and these values may be well off.", "The values aren't for the structure given, but for the one to which it relaxes again in PBEsol without spin–orbit coupling, where its volume is 3.4% smaller.", "The density of states is averaged over much less than 0.1 eV, and a mean over that range differs from it.", "In μΩ cm, the resistivity is 1207 times the transport coupling, λ_tr, over the square of the plasma energy in eV, times 0.98 for how fully 300 K excites the phonons, and times 0.88 for the rest: the current favours the states that scatter least, and the bands change within kT of the Fermi level. The rise with temperature and the value at 77 K are by Ziman's formula, which at 77 K lay 10 to 80% above the full Boltzmann equation in our tests.", "The mean free path is so short that a real crystal's resistivity would begin to saturate, below the value given. The wire is a square one along c, the best of three directions at right angles, whose walls scatter every electron diffusely. Wires in other directions may differ: in our two tests on cubic metals, they gave up to 7% more in NiAl, and about twice as much in ReO₃.", "The mean free path isn't scaled to the converged plasma energy, and its convergence with the mesh for the Fermi surface wasn't checked. With an eighth of the points on the mesh for the Fermi surface, the resistivity comes out 1% higher, and the wire's differs by 1%. The density of states on the mesh for the Fermi surface is 4% above the converged one, so λ is probably about as much too high. The figure that is given for the states at the Fermi level is the converged one, and not the mesh's. The phonons' own mesh wasn't refined. At q = (0.5, 0, 0.5) in the reciprocal axes of the cell that is given, where a distortion would double the primitive cell, the phonons are merely interpolated, so an instability there could be missed.", "Its λ is over 1.3, and one so large is often overstated. In our test, three compounds with one got about two to three times the λ that measurements give. The resistivity rises with λ.", "The remaining notes are on the crystal's structure and ground state.", "The crystal lies 33 meV per atom above another structure of this formula, one from Alexandria in space group Pnma."]}, "run_times": {"this_property": ["PBEsol single point, 2 runs (6 atoms): 5 s (72 k-points) and 10 s (9×9×9 k-mesh) on 4 vCPUs (Intel Xeon).", "PBEsol relaxation (6 atoms, 7×7×7 k-mesh, 7 steps): 18 s on 4 vCPUs (Intel Xeon).", "PBEsol+SOC DFPT electron–phonon coupling with its ground state, Boltzmann resistivity and Eliashberg equations (6 atoms, 432 k-points, 16-point q-mesh, 8,192-point fine k- and q-mesh): 6.2 h on 60 vCPUs (Intel Xeon).", "Together these used 372 vCPU-hours."]}}